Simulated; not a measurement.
{"formula": "CoNiZn2", "space_group": "Cmmm", "property": "optical response and colour of a metal", "method": {"name": "r²SCAN", "program": "dft", "known_error": "In our tests on 21 metals, its reflectance near 633 nm missed the measured one by 4 percentage points in the median, but by 19 to 28 in copper, TiN and AuAl₂, and in an earlier test by 38 in VN."}, "notes": ["The spectrum is that of independent particles, without local fields or spin–orbit coupling. The free electrons' damping isn't calculated, but taken as 0.1 eV. The transitions between bands are smeared by 0.1 eV, and their lifetimes, which would smooth peaks and dips, are left out.", "A reflectance is a flat surface's at normal incidence, and the colour is that of its mirror reflection in daylight. They and ε are means over polarisations. The film is free-standing and has that mean ε, and the sunlight is AM1.5G. The sphere is far smaller than the wavelength, and a value for a range is a mean over photon energy.", "These are the figures of the magnetic order that is given, and can change much with that order. The plasma energy and colour can be far off if the moments are false.", "The lowest plasmon is taken as the first energy at which ε₁ rises through zero with an ε₂ under 2, or under 5 if that zero is sharp. The strongest peak of energy loss can lie far higher. Over 8 eV ε₁ often grazes zero, so the plasmon can be many eV wide, and another zero could have counted. Its energy hasn't been tested against measurement.", "The remaining notes are on the crystal's structure and ground state.", "r²SCAN puts the magnetic metals Cr, Fe and Co too low in energy beside many of their compounds, so one that has been made can seem unstable, most of all where that element is among its competing phases.", "r²SCAN can give a metal moments that are too large, or that the real one lacks, and can choose the wrong order."], "values": {"unscreened_plasma_energy_of_free_electrons_eV": 5.07, "least_unscreened_plasma_energy_over_polarisations_eV": 4.38, "polarisation_of_plasmon_and_onset": "along b", "lowest_plasmon_eV": 14.49, "interband_onset_eV": null, "reflectance_percent": {"450 nm": 52, "550 nm": 58, "633 nm": 60, "650 nm": 61}, "permittivity_at_633_nm": {"ε1": -5.9, "ε2": 21}, "interband_ε2": {"0.5 eV": 29, "0.75 eV": 31, "1 eV": 33, "1.25 eV": 32, "1.5 eV": 28, "2 eV": 20, "3 eV": 11, "5 eV": 8.3}, "plasmonic_quality_−ε1/ε2_at_633_nm": 0.28, "colour_CIELAB": {"L*": 81, "a*": 0, "b*": 5, "C*": 5}, "sunlight_absorbed_by_an_opaque_piece_percent": 40, "daylight_through_a_10_nm_film_percent": 25, "width_of_hyperbolic_range_eV": 0.0, "absorption_of_a_small_sphere_in_water_um2_per_um3": {"400 to 700 nm": 18, "700 to 1350 nm": 4.5}, "mean_interband_ε2_from_800_to_2500_nm": 31}, "structure": {"cell": {"a": 5.248, "b": 7.004, "c": 2.559}, "sites": [["Co", "2a", 0, 0, 0], ["Ni", "2b", 0.5, 0, 0], ["Zn", "4f", 0.25, 0.25, 0.5]], "relaxed_in": "r²SCAN", "starting_structure": "a calculated one from the Alexandria database"}, "ground_state": {"method": "r²SCAN", "program": "dft", "energy_above_hull_meV_per_atom": 76, "magnetic_order": "ferromagnetic"}, "notes_on_the_results": {"notes": ["The free electrons' plasma energy is 5.07 eV (4.4 along a, 6.1 along b and 4.5 along c). The plasmon is given for light polarised along b, where the crystal conducts best. With the transitions between bands, the lowest plasmon lies at 14.49 eV, where that polarisation's ε₁ rises through zero and ε₂, with the free electrons' part, is 1.3.", "Up to 8 eV, the mean ε₂ of the transitions between bands has local peaks of 34 at 1.0 eV and 13 at 4.4 eV. For light polarised along b, the ε₂ of the transitions between bands is already over 1 at 0.3 eV, the lowest energy that is looked at, so no onset is given. A clear window, in which it stays under 1 just above the plasmon, is looked for only where the plasmon lies under 5 eV.", "At 633 nm, by axis, ε is −0.23 + 18i along a, −12 + 21i along b and −5.7 + 24i along c. Depending on the polarisation, it reflects 52% along a, 67% along b and 61% along c, a contrast of 14 points by the unrounded values.", "The absorption of a small sphere of it in water has no strong, clear peak between 0.5 and 5 eV, but rises to 66 μm² per μm³ by 5 eV. The sphere's plasmon needs ε₁ near −3.5 and a small ε₂.", "From 3.24 eV to 4.52 eV, ε₁ is negative for one polarisation and positive for another, and that is the widest of several such stretches. But to count as hyperbolic it has to be larger in size than ε₂ in both, and no such range is 0.05 eV wide. Within that stretch it comes nearest at 4.41 eV, where ε is 3.1 + 14i along a, −1.9 + 11i along b and −2.9 + 14i along c.", "The remaining notes are on the crystal's structure and ground state.", "Another structure of this formula, one built by analogy with a form of NiRhZn₂, in space group Fm-3m, lies 6 meV per atom below the crystal."]}, "run_times": {"this_property": ["r²SCAN single point with independent-particle optics (4 atoms, 5,120 k-points, 1,280-point k-mesh for the optics, 57 bands, k·p interpolation between the k-points, spin-polarised): 78 s on 16 vCPUs (Intel Xeon)."]}}